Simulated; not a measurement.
{"formula": "Ni2GaSeS2", "space_group": "P1", "property": "band gap", "method": {"name": "HSE06, without phonons or spin–orbit coupling", "program": "dft", "known_error": "In our tests on 44 magnetic insulators of 3d metals, HSE06 missed the measured gap, mostly an edge of absorption, by 0.7 eV on average, and was usually too wide."}, "notes": ["Whether the gap is direct is judged in the zone of the magnetic cell, which is twice as large as the crystal's primitive cell and folds its bands.", "HSE06 can open a false gap in a magnetic chalcogenide, pnictide or intermetallic compound of V, Cr, Fe, Co or Ni that is really a metal, or make a real gap far too wide: in one of our tests three times the measured one.", "The remaining notes are on the crystal's structure and ground state.", "r²SCAN's large moments can open a gap in a chalcogenide or pnictide of Fe, Co or Ni that is really a metal, as FeSe is, though a real gap may also be over twice as wide.", "r²SCAN can choose the wrong magnetic order, or give one to a crystal that really has none."], "caution": "The crystal's structure or ground state is in some doubt; see the notes after the results.", "values": {"band_gap_eV": 1.23, "gap_type": "indirect", "least_direct_gap_eV": 1.32}, "structure": {"cell": {"a": 6.437, "b": 6.474, "c": 6.561, "alpha": 70, "beta": 78.77, "gamma": 60.87}, "sites": [["Ni", "1a", 0, 0, 0], ["Ni", "1a", 0.0487, 0.4553, 0.4809], ["Ni", "1a", 0.3882, 0.3457, 0.9805], ["Ni", "1a", 0.7027, 0.1789, 0.521], ["Ga", "1a", 0.3555, 0.8129, 0.5114], ["Ga", "1a", 0.7179, 0.6359, 0.0114], ["Se", "1a", 0.3542, 0.9644, 0.1161], ["Se", "1a", 0.7189, 0.7741, 0.6145], ["S", "1a", 0.0341, 0.1035, 0.6423], ["S", "1a", 0.0468, 0.6123, 0.119], ["S", "1a", 0.3486, 0.4431, 0.6221], ["S", "1a", 0.6975, 0.2717, 0.1539]], "relaxed_in": "r²SCAN", "starting_structure": "a calculated one from the Open Quantum Materials Database"}, "ground_state": {"method": "r²SCAN", "program": "dft", "energy_above_hull_meV_per_atom": 54, "band_gap_eV": 0.15, "magnetic_order": "antiferromagnetic"}, "notes_on_the_results": {"notes": ["The remaining notes are on the crystal's structure and ground state.", "The crystal's relaxation began in space group Cc with 12 atoms in the primitive cell, and didn't keep that symmetry."]}, "run_times": {"this_property": ["HSE06 single point with band energies (24 atoms, 18 k-points, bands at 10 k-points, spin-polarised): 3.3 min on 16 vCPUs (AMD EPYC)."]}}